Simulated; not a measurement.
{"formula": "Rb4Pr3BiS8", "space_group": "R-3m", "property": "band gap", "method": {"name": "HSE06, without phonons or spin–orbit coupling, but for the values that name the coupling", "program": "Our DFT code (and our DFT code for the ground state's spin–orbit coupling)", "known_error": "In our tests on six semiconductors with 4f electrons in the core, HSE06's gap was narrower than the measured one, mostly an edge of absorption, by 0.35 eV on average and by up to 0.6."}, "notes": ["Whether the gap is direct is left open, since the calculated cell is nearly 4 copies of a smaller one, whose bands it folds together.", "Real 4f levels can lie within the gap, and absorb light below it.", "The remaining notes are on the crystal's structure and ground state.", "Pr is calculated as trivalent, with its 4f electrons held in the core, so their moment and levels are left out. Its PAW file is pslibrary's, regenerated with an added f projector that was set by agreement with VASP."], "structure": {"cell": {"a": 8.418, "c": 22.893}, "sites": [["Rb", "3a", 0, 0, 0], ["Rb", "9e", 0.5, 0, 0], ["Pr", "9d", 0.5, 0, 0.5], ["Bi", "3b", 0, 0, 0.5], ["S", "6c", 0, 0, 0.234], ["S", "18h", 0.1655, 0.8345, 0.5672]], "relaxed_in": "r²SCAN+rVV10", "starting_structure": "a calculated one from the Alexandria database"}, "values": {"band_gap_eV": 3.09, "gap_type": null, "least_direct_gap_eV": null, "band_gap_with_spin_orbit_eV": 2.98}, "ground_state": {"method": "r²SCAN+rVV10", "program": "Our DFT code, and our DFT code for spin–orbit coupling", "energy_above_hull_meV_per_atom": 0, "band_gap_eV": 2.61, "band_gap_with_spin_orbit_eV": 2.5, "magnetic_order_without_4f_moments": "none"}, "notes_on_the_results": {"notes": ["The gap with spin–orbit coupling is HSE06's, less the 0.11 eV that the coupling takes from the gap in r²SCAN+rVV10 on this structure. That is only an estimate. HSE06 itself wasn't run with the coupling, which the build that ran it can't add with 4f electrons in the core.", "The remaining notes are on the crystal's structure and ground state.", "The earlier builds can't add it with PAW files that hold 4f electrons in the core. The two runs' gaps are 2.52 eV with the coupling and 2.63 eV without it, and the gap that is given adds that change to the ground state's own."]}, "run_times": {"this_property": ["Our DFT code, HSE06 single point with band energies (16 atoms, 25 k-points, bands at 4 k-points): 2.5 min on 16 vCPUs (Intel Xeon)."]}}